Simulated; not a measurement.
{"formula": "GaSe2", "space_group": "P1", "property": "infrared spectrum", "method": {"name": "r²SCAN+rVV10, from the harmonic vibrations at Γ and the Born charges, with the response to a field in r²SCAN", "program": "dft", "known_error": "In our tests of r²SCAN on 200 measured infrared and Raman lines of 41 crystals, half of the frequencies were within 1.6% and nine in ten within 7%, soft ones worst, but no intensity was compared with a measurement."}, "notes": ["By symmetry, the optical modes are 15A, seen in both Raman and infrared spectra.", "Only a few kinds of bond are examined in naming a mode's motion, so it may also stretch others.", "The lines are at their harmonic, transverse frequencies. Stability away from Γ wasn't calculated. Intensities are areas, averaged over directions and for a mole of the formula as it's written. A relative one has the largest as 100. Only the main shares of the kinetic energy are given."], "caution": "The crystal's structure or ground state is in some doubt; see the notes after the results.", "values": {"infrared_active_lines": 15, "strongest_line_cm-1": 219, "its_intensity_km_per_mol": 134, "total_intensity_km_per_mol": 609, "highest_polar_longitudinal_frequency_cm-1": 305, "lines": [{"frequency_cm-1": 61, "symmetry": "A", "relative_intensity": 1, "raman_active": true, "kinetic_energy": "Se 54%, Ga 46%"}, {"frequency_cm-1": 68, "symmetry": "A", "relative_intensity": 8, "raman_active": true, "kinetic_energy": "Se 79%, Ga 21%"}, {"frequency_cm-1": 79, "symmetry": "A", "relative_intensity": 4, "raman_active": true, "kinetic_energy": "Se 92%"}, {"frequency_cm-1": 86, "symmetry": "A", "relative_intensity": 6, "raman_active": true, "kinetic_energy": "Se 84%, Ga 16%"}, {"frequency_cm-1": 96, "symmetry": "A", "relative_intensity": 3, "raman_active": true, "kinetic_energy": "Se 68%, Ga 32%"}, {"frequency_cm-1": 126, "symmetry": "A", "relative_intensity": 8, "raman_active": true, "kinetic_energy": "Se 52%, Ga 48%"}, {"frequency_cm-1": 172, "symmetry": "A", "relative_intensity": 13, "raman_active": true, "kinetic_energy": "Se 93%"}, {"frequency_cm-1": 179, "symmetry": "A", "relative_intensity": 27, "raman_active": true, "kinetic_energy": "Se 78%, Ga 22%"}, {"frequency_cm-1": 191, "symmetry": "A", "relative_intensity": 42, "raman_active": true, "kinetic_energy": "Se 59%, Ga 41%", "motion": "stretches Ga–Se"}, {"frequency_cm-1": 208, "symmetry": "A", "relative_intensity": 55, "raman_active": true, "kinetic_energy": "Se 63%, Ga 37%", "motion": "stretches Ga–Se"}, {"frequency_cm-1": 219, "symmetry": "A", "relative_intensity": 100, "raman_active": true, "kinetic_energy": "Se 52%, Ga 48%", "motion": "stretches Ga–Se"}, {"frequency_cm-1": 234, "symmetry": "A", "relative_intensity": 24, "raman_active": true, "kinetic_energy": "Se 93%", "motion": "stretches Se–Se"}, {"frequency_cm-1": 252, "symmetry": "A", "relative_intensity": 49, "raman_active": true, "kinetic_energy": "Ga 62%, Se 38%", "motion": "stretches Ga–Se"}, {"frequency_cm-1": 267, "symmetry": "A", "relative_intensity": 61, "raman_active": true, "kinetic_energy": "Ga 51%, Se 49%", "motion": "stretches Ga–Se"}, {"frequency_cm-1": 289, "symmetry": "A", "relative_intensity": 52, "raman_active": true, "kinetic_energy": "Ga 64%, Se 36%", "motion": "stretches Ga–Se"}]}, "structure": {"cell": {"a": 3.849, "b": 6.041, "c": 6.901, "alpha": 69.54, "beta": 87.06, "gamma": 81.91}, "sites": [["Ga", "1a", 0, 0, 0], ["Ga", "1a", 0.324, 0.582, 0.739], ["Se", "1a", 0.1234, 0.9949, 0.6667], ["Se", "1a", 0.4014, 0.4863, 0.4292], ["Se", "1a", 0.4973, 0.8919, 0.2387], ["Se", "1a", 0.8427, 0.4184, 0.9709]], "relaxed_in": "r²SCAN+rVV10", "starting_structure": "a calculated one from the Alexandria database"}, "ground_state": {"method": "r²SCAN+rVV10", "program": "dft", "energy_above_hull_meV_per_atom": 82, "magnetic_order": "none"}, "notes_on_the_results": {"notes": ["The Born charges, as means over directions and each element's atoms, are 2.75 for Ga and −1.38 for Se. A line's dipole needn't follow from the mean Born charges, since their principal values run from 2.19 to 3.31 for Ga and from −3.11 to 2.20 for Se.", "The remaining notes are on the crystal's structure and ground state.", "At its size, the gap in r²SCAN+rVV10 is typically 20 to 40% too narrow, by our tests, and can be under half the real one."]}, "run_times": {"this_property": ["r²SCAN+rVV10 finite-difference Γ-point phonons with their ground state (6 atoms, 160 k-points): 82 s on 16 vCPUs (AMD EPYC).", "r²SCAN DFPT permittivity and Born charges with their ground state (6 atoms, 160 k-points, 576-point k-mesh for the density and further k-points of its own for the field's response): 2.2 min on 16 vCPUs (AMD EPYC).", "Together these used 57 vCPU-minutes."]}}